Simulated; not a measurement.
{"formula": "MnSb2O6Te", "space_group": "C2/c", "property": "relaxed structure and formation energy", "method": {"name": "r²SCAN+U (U = 1.7 eV on Mn)", "program": "our DFT code", "known_error": "On oxides and halides with a U in our tests, it missed measured formation enthalpies by 0.03 eV per atom and volumes by 1% on average. Its competing phases and elements may have used one too. Put on one zero, their energies agreed within 0.13 meV per atom in nine of ten, but about one magnetic run in fifty ended in another state."}, "notes": ["The values with spin–orbit coupling rest on a further run, with no atom moved and the spins started along c. All the others leave it out. In our tests on six compounds, our DFT code and VASP differed by 0.01 eV per atom on average in the coupling's effect on the formation energy.", "The hull is built from a list of measured and predicted phases of these elements, in the same method. Most of those were relaxed by a learned potential and then loosely by DFT, which in a few left the potential's cell as it was.", "The energies of the metals with a U, and of O₂, F₂ and Cl₂, each have a shift that is fitted to measured formation enthalpies.", "A label such as O1 counts that element's sites, in the structure's order.", "Our list of phases has no other structure of this formula, so none was compared.", "Its gap is called direct or indirect in the zone of the magnetic cell, which is twice as large as the crystal's primitive cell and folds its bands.", "In our tests on oxides, the gap in r²SCAN with a U missed measured ones by 0.5 eV on average, and was about as often too wide as too narrow.", "r²SCAN+U can choose the wrong magnetic order, or give one to a crystal that really has none."], "caution": "Some of these results are doubtful; see the notes after them.", "structure": {"cell": {"a": 9.243, "b": 5.922, "c": 11.147, "beta": 101.34}, "sites": [["Mn", "4c", 0.25, 0.25, 0], ["Sb", "8f", 0.12, 0.2226, 0.5814], ["O", "8f", 0.0576, 0.1506, 0.0741], ["O", "8f", 0.1555, 0.0098, 0.8052], ["O", "8f", 0.1937, 0.4263, 0.4448], ["Te", "4e", 0, 0.1949, 0.25]], "relaxed_in": "r²SCAN+U (U = 1.7 eV on Mn)", "before_relaxation": {"source": "a calculated one from the Open Quantum Materials Database", "space_group": "C2/c", "cell": {"a": 9.773, "b": 5.546, "c": 10.336, "beta": 103.84}, "sites": [["Mn", "4c", 0.25, 0.25, 0], ["Sb", "8f", 0.1257, 0.209, 0.6174], ["O", "8f", 0.0669, 0.1584, 0.0762], ["O", "8f", 0.1405, 0.0371, 0.8084], ["O", "8f", 0.1911, 0.4244, 0.4035], ["Te", "4e", 0, 0.2397, 0.25]]}}, "values": {"formation_energy_eV_per_atom": -1.418, "energy_above_hull_meV_per_atom": 194, "band_gap_eV": 2.39, "gap_is_direct": false, "least_direct_gap_eV": 2.41, "density_g_per_cm3": 5.8, "volume_Å3_per_atom": 14.96, "magnetic_order": "antiferromagnetic", "kind_of_order_is_decided_in_this_method": true, "net_moment_μB_per_formula_unit": 0.0, "formation_energy_with_spin_orbit_eV_per_atom": -1.405, "band_gap_with_spin_orbit_eV": 2.37, "dimensions_of_bonding": 3, "is_polar": false, "nearest_neighbours_Å": {"O–Te": 1.89, "Sb–O": 2.01, "Mn–O": 2.05}, "neighbours": {"Mn": "6 O (2 at 2.05, 2 at 2.18 and 2 at 2.60 Å) [MnO₆ octahedron, uneven bonds, angles 76 to 104°]", "Sb": "6 O (4 at 2.01 to 2.28 and 2 at 2.76 to 2.79 Å) [1 more O at 3.31 Å]", "O1": "1 Te at 2.15 Å, 2 Sb at 2.18 and 2.28 Å and 1 Mn at 2.18 Å", "O2": "1 Te at 1.89 Å, 1 Mn at 2.60 Å and 2 Sb at 2.76 and 2.79 Å", "O3": "2 Sb at 2.01 and 2.16 Å and 1 Mn at 2.05 Å", "Te": "4 O (2 at 1.89 and 2 at 2.15 Å, the nearest two 100° apart)"}, "shortest_distances_of_other_pairs_Å": {"Mn–Sb": 3.24, "Sb–Sb": 3.3}, "lowest_mixture_of_other_formulas": [{"formula": "MnSb2O6", "space_group": "P321", "share_of_atoms": 0.9, "formation_energy_eV_per_atom": -1.791, "structure_is_from": "the Materials Project"}, {"formula": "Te", "share_of_atoms": 0.1}], "energy_above_that_mixture_meV_per_atom": 194}, "notes_on_the_results": {"notes": ["DFT reaches this structure both by itself and after a learned potential has taken the relaxation's first steps. No distortion of lower symmetry was looked for, except any that an order of spins or orbitals brings, so the crystal may be unstable against one.", "The crystal's relaxation moved far from the starting structure.", "Through its 6 O, Mn shares edges with 4 Sb, and corners with 4 Sb and 4 Te. Through its 6 O, Sb shares edges with 2 Mn, 2 Sb and 1 Te, and corners with 2 Mn, 2 Sb (Sb–O–Sb 129°) and 2 Te. Through its 4 O, Te shares edges with 2 Sb, and corners with 4 Mn and 4 Sb.", "The formation energy is relative to Mn's fitted energy, rhombohedral Sb, O₂'s fitted energy and trigonal Te.", "Occupations of the d shells' natural orbitals, out of 1 for each spin, with U = 1.7 eV on Mn: Mn, majority 1.00 × 3, 0.99, 0.97 and minority 0.12, 0.06, 0.03 × 2, 0.02."]}, "run_times": {"relaxation_and_ground_state": ["The learned potential PET-OMat, first guess at the structure, which DFT may not use (20 atoms): 12 s on 4 vCPUs (AMD EPYC).", "Our DFT code, r²SCAN+U single point, 4 runs (20 atoms, spin-polarised): from 16 s (32 k-points, light settings) to 23 s (42 k-points, light settings) on 4 vCPUs (AMD EPYC), summing to 78 s.", "Our DFT code, r²SCAN+U single point, 17 runs (spin-polarised): from 8 s (20 atoms, 32 k-points, light settings) to 47 s (40 atoms, 54 k-points, light settings) on 16 vCPUs (AMD EPYC), summing to 5.5 min.", "Our DFT code, r²SCAN+U relaxation, 3 runs (20 atoms, spin-polarised): from 8 s (24 k-points, 2 steps) to 26 s (32 k-points, 8 steps) on 16 vCPUs (AMD EPYC), summing to 57 s.", "Our DFT code, r²SCAN+U single point with band energies, 3 runs (40 atoms, spin-polarised): from 17 s (12 k-points, bands at 12 k-points) to 67 s (72 k-points, bands at 42 k-points) on 16 vCPUs (AMD EPYC), summing to 2.4 min.", "Our DFT code, r²SCAN+U+SOC single point with band energies (40 atoms, 12 k-points, bands at 12 k-points): 8.2 min on 16 vCPUs (AMD EPYC).", "Together these used 4.7 vCPU-hours."]}}